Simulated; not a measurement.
{"formula": "WNi5Ir4", "space_group": "P-1", "property": "orbital make-up of the electronic states", "method": {"name": "r²SCAN, with Löwdin's projections of the states", "program": "our DFT code", "known_error": "In our tests on 61 crystals, our DFT code and VASP agreed within 0.05 eV on a centre and 1 point on a share nine times in ten, but another choice of orbitals often changes a share by 10 to 60% of itself, and typically moves a centre by 0.1 eV, or by 0.3 for an early metal's d and 0.7 for a metal's p."}, "notes": ["Our DFT code projects the states on free atoms' orbitals, made orthogonal by Löwdin's method, and our own script averages over energy, so counts and shares are approximate.", "A shell's centre is the mean energy of the middle 80% of its filled states, over all its element's atoms, and its marks are the means around their 10% and 90% points. Its count includes its share of the bonds, so a formally empty shell has one too.", "Energies are from the Fermi level, and states are counted down to −12 eV, or −17 for W 5d. A shell may have gaps between its marks, so its centre is a mean and needn't be a level. Weight in a distant band can pull a mark far out, and the centre too.", "Densities of states are of both spins, and are converged to about 5%, except beside narrow peaks and in dips. Those at the Fermi level are averaged over about 0.1 eV, so beside a steep edge they take in its tail.", "The rest of the states lies in shells that aren't named, such as most elements' outer s, or in no orbital, as between the atoms. Most metals' empty p shells aren't projected on, so their neighbours' counts and shares take in part of that weight.", "These states are calculated without spin–orbit coupling, which would split Ir 5d and W 5d."], "caution": "The crystal's structure or ground state is in some doubt; see the notes after the results.", "structure": {"cell": {"a": 4.476, "b": 5.177, "c": 5.925, "alpha": 77.16, "beta": 74.75, "gamma": 75.2}, "sites": [["W", "1a", 0, 0, 0], ["Ni", "1c", 0, 0.5, 0], ["Ni", "2i", 0.2036, 0.7936, 0.5971], ["Ni", "2i", 0.401, 0.6037, 0.1941], ["Ir", "2i", 0.1977, 0.3045, 0.6032], ["Ir", "2i", 0.391, 0.1092, 0.2044]], "relaxed_in": "r²SCAN", "starting_structure": "a calculated one from the Alexandria database"}, "values": {"filled_shells": {"W 5d": {"electrons_per_atom": 4.9, "centre_eV": -3.86, "lower_mark_eV": -6.3, "upper_mark_eV": -1.0}, "Ni 3d": {"electrons_per_atom": 8.8, "centre_eV": -2.09, "lower_mark_eV": -4.3, "upper_mark_eV": -0.6}, "Ir 5d": {"electrons_per_atom": 8.0, "centre_eV": -3.65, "lower_mark_eV": -6.1, "upper_mark_eV": -0.7}}, "states_at_the_fermi_level_per_eV_per_atom": 0.96, "mean_states_per_eV_per_atom_in_ranges_from_the_fermi_level": {"−1.5 to 0 eV": 1.5, "−0.3 to 0 eV": 1.16, "0 to 0.3 eV": 1.0, "0 to 1.5 eV": 0.71}, "shares_at_the_fermi_level_percent": {"Ni 3d": 49, "Ir 5d": 39, "W 5d": 5, "the rest": 7}, "states_at_the_fermi_level_per_eV_per_atom_of_its_element": {"W 5d": 0.47, "Ni 3d": 0.94, "Ir 5d": 0.95}}, "ground_state": {"method": "r²SCAN", "program": "our DFT code", "energy_above_hull_meV_per_atom": 101, "magnetic_order": "ferromagnetic"}, "notes_on_the_results": {"notes": ["Within 1.5 eV of the Fermi level the density of states, per eV and atom and averaged over about 0.1 eV, is highest (1.73) at −1.25 eV. Within 1.5 eV of the Fermi level it is lowest (0.51) at +1.10 eV.", "The remaining notes are on the crystal's structure and ground state.", "DFT often gives a metal weak moments that the real one lacks, so this one's may not be real."]}, "run_times": {"this_property": ["Our DFT code, r²SCAN single point with density of states (10 atoms, 441 k-points, 2,496-point k-mesh for the density of states, spin-polarised): 3.8 min on 16 vCPUs (Intel Xeon)."]}}